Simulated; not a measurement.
{"formula": "RbLa2CuSe3S", "space_group": "Cmcm", "property": "refractive index and optical absorption", "method": {"name": "r²SCAN+rVV10 by independent particles, moved to HSE06's gap, without excitons, local fields, phonons or spin–orbit coupling", "program": "dft", "known_error": "In our tests on 54 crystals with direct gaps over 1.2 eV, it missed the refractive index measured below the gap by 3% on average, while Abbe numbers were about a quarter too high, and absorption near the edge was often only half the measured."}, "notes": ["r²SCAN+rVV10 misplaces the f levels of La, so the transitions from or to them are unreliable.", "The onsets share the error of HSE06's gap. In our tests on 80 compounds of Cu or Ag, HSE06 missed the measured gap by 0.35 eV on average, and was usually too narrow.", "Coordinates of k are in the reciprocal axes of the conventional cell.", "The remaining notes are on the crystal's structure and ground state.", "r²SCAN+rVV10 puts Cu's and Ag's filled d levels too high, so such a compound's gap is typically 0.6 to 1.1 eV too narrow, and can close."], "caution": "Some of these results are doubtful; see the notes after them.", "values": {"refractive_index_at_long_wavelengths": 2.44, "electronic_permittivity": 5.96, "refractive_index_at_589_nm": 2.65, "refractive_index_at_589_nm_by_polarisation": {"along a": 2.67, "along b": 2.56, "along c": 2.71}, "birefringence_at_long_wavelengths": 0.104, "birefringence_at_589_nm": 0.153, "abbe_number": null, "onset_of_direct_absorption_at_1_per_μm_eV": 2.8, "onset_above_band_gap_eV": 0.95, "onset_of_direct_absorption_at_10_per_μm_eV": 3.19, "direct_absorption_at_589_nm_per_μm": 0.49, "efficiency_of_an_ideal_solar_cell_0.5_μm_thick_by_direct_absorption_percent": 11.5}, "structure": {"cell": {"a": 4.246, "b": 14.645, "c": 14.548}, "sites": [["Rb", "4c", 0, 0.0968, 0.25], ["La", "8f", 0, 0.3645, 0.0651], ["Cu", "4c", 0, 0.8381, 0.25], ["Se", "4a", 0, 0, 0], ["Se", "8f", 0, 0.2664, 0.6173], ["S", "4c", 0, 0.4194, 0.25]], "relaxed_in": "r²SCAN+rVV10", "starting_structure": "a calculated one from the Open Quantum Materials Database"}, "ground_state": {"method": "r²SCAN+rVV10", "program": "dft", "energy_above_hull_meV_per_atom": 19, "magnetic_order": "none"}, "notes_on_the_results": {"notes": ["Every transition is moved up by 0.56 eV, which makes the least direct gap 1.86 eV, as in HSE06. That is also its band gap, to within 0.02 eV.", "The transition across r²SCAN+rVV10's least direct gap, at the zone-boundary point k = (0, 1, 0), is forbidden or nearly so: its Kane energy 2|p|²/m is under 0.01 eV. The first transition at that point whose mean Kane energy is 1 eV or more lies 1.18 eV higher.", "Direct absorption that is under 1 per μm, but can still matter in a thick piece, begins at the least direct gap of 1.86 eV.", "Some polarisation reaches 1 per μm at 2.25 eV, but from 2.29 to 2.75 eV none does, and only at 2.95 eV do they all. By axis, it is first reached at 2.87 eV along a, 2.25 eV along b and 2.95 eV along c. In between, the strongest absorption falls back to 0.54 per μm, at 2.62 eV.", "Up to 9 eV, the mean ε₂, smoothed by 0.1 eV, has peaks of 6.8 at 3.8 eV and 7.3 at 6.3 eV.", "Light of 589 nm lies above the direct gap, so the index there is the real part of a complex one, which we haven't tested and which can change fast with the wavelength. The mean index rises by 0.1697 from 656 to 486 nm, for an Abbe number of 9.7, which doesn't count, since the crystal absorbs at or near those wavelengths.", "Sunlight (AM1.5G) offers 18.2 mA/cm² above the band gap of 1.85 eV, of which a film 500 nm thick on a mirror, with no reflection at its front, absorbs 8.2. With only the radiative loss of a perfect absorber with that gap, a film's efficiency would be 11.5%.", "A weaker band lies below the main absorption, and the onset at 1 per μm may be either's."]}, "run_times": {"this_property": ["HSE06 single point with band energies (16 atoms, 40 k-points, bands at 2 k-points): 83 s on 32 vCPUs (Intel Xeon).", "r²SCAN+rVV10 single point with independent-particle optics (16 atoms, 48 k-points, 24-point k-mesh for the optics, 233 bands, k·p interpolation between the k-points): 6.8 min on 4 vCPUs (Intel Xeon).", "r²SCAN+rVV10 single point with independent-particle optics (16 atoms, 48 k-points, 1 k-point for the optics, 73 empty bands): 1.8 min on 4 vCPUs (Intel Xeon).", "Together these used 79 vCPU-minutes."]}}